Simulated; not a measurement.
{"formula": "GeAsSe", "space_group": "Pnna", "property": "lattice thermal conductivity", "of": {"temperature_K": 600}, "method": {"name": "the phonons' Boltzmann equation with three-phonon, four-phonon and isotope scattering, and wave-like tunnelling between branches, on forces from r²SCAN+rVV10", "program": "The DFT code, phono3py 4.13 and FourPhonon 1.3, with our own scripts for the force constants", "known_error": "In our test of r²SCAN+rVV10 near 300 K on 14 crystals of layers or chains, and none of molecules, it was typically a factor of 1.4 from the measured value, and mostly too high."}, "notes": ["The conductivity is a mean over directions, for the perfect lattice as it is at 0 K, whether or not that survives to this temperature.", "The force constants were fitted to the forces in 58 randomly displaced supercells, with Born charges found by perturbation theory with r²SCAN.", "Across weak bonds the value is the least sure: in three layered crystals, other random supercells moved it by 11 to 24%, and the ratio of the best direction to the worst by up to 37%.", "The strongest bonds set the cubic forces' share, which says little of a loosely held atom.", "The carriers' medians are weighted by the heat that each mode carries, and that of the free path needn't be the product of the other two. These medians follow whichever modes still carry the heat, so more scattering can raise them.", "The carriers' speed along a direction is only its part that way, and the figures that name no direction are of the mean.", "Branches are counted from the lowest at each wavevector.", "The phonons' mesh has 275 wavevectors, and a listed mode's share of the heat is that of all its equivalent wavevectors together. The modes nearest Γ also stand for the longer waves that the mesh misses, so their shares, and those of the lowest frequencies, depend on the mesh. The four-phonon rates are sampled at random, so the lifetime and share of a mode that is scattered mostly that way can be far off.", "Tunnelling between branches is in the conductivity, and is left out of the shares of the heat and of the medians. Tunnelling isn't calculated again for any figure in grains, with one isotope or without four-phonon scattering.", "The grains' walls are taken to scatter every phonon.", "Wavevectors q are in the reciprocal axes of the conventional cell.", "The remaining notes are on the crystal's structure and ground state.", "The gap in r²SCAN+rVV10 is typically 20 to 30% too narrow, by our tests."], "values": {"conductivity_W_per_m_K": 1.7, "conductivity_by_axis_W_per_m_K": {"a": 2.3, "b": 2.5, "c": 0.41}, "isotopically_pure_conductivity_W_per_m_K": 1.8, "conductivity_in_100_nm_grains_W_per_m_K": 1.3, "lattice_thermal_diffusivity_mm2_per_s": 1.1, "isochoric_heat_capacity_MJ_per_m3_K": 1.58, "heat_carriers": {"median_free_path_nm": 22, "median_speed_km_per_s": 1.7, "median_lifetime_ps": 12, "percent_of_heat_capacity_that_carries_half_the_heat": 1.1}, "heat_carriers_along_the_best_direction": {"median_speed_km_per_s": 1.6, "median_lifetime_ps": 11, "percent_of_heat_capacity_that_carries_half_the_heat": 0.69}, "heat_carriers_along_the_worst_direction": {"median_speed_km_per_s": 1.2, "median_lifetime_ps": 24, "percent_of_heat_capacity_that_carries_half_the_heat": 0.13}, "frequency_below_which_heat_is_carried_cm-1": {"50%": 34, "90%": 108}, "percent_of_heat_by_frequency_cm-1": {"0 to 20": 18, "20 to 40": 39, "40 to 60": 23, "60 to 80": 5, "80 to 100": 4, "100 to 120": 5, "120 to 140": 3, "over 140": 4}, "percent_of_heat_by_branch": {"1": 11, "2": 20, "3": 19, "4": 5, "5": 4, "6": 6, "7 to 72": 34}, "modes_that_carry_the_most_heat": [{"branch": 3, "at": "q = (0, 1/5, 0)", "equivalent_wavevectors": 2, "frequency_cm-1": 25, "speed_km_per_s": 3.6, "lifetime_ps": 48, "percent_of_heat": 3.9}, {"branch": 3, "at": "q = (1/11, 0, 0)", "equivalent_wavevectors": 2, "frequency_cm-1": 22, "speed_km_per_s": 3.6, "lifetime_ps": 48, "percent_of_heat": 3.6}, {"branch": 3, "at": "q = (0, 1/5, 1/5)", "equivalent_wavevectors": 4, "frequency_cm-1": 26, "speed_km_per_s": 3.3, "lifetime_ps": 32, "percent_of_heat": 3.4}, {"branch": 2, "at": "q = (1/11, 1/5, 0)", "equivalent_wavevectors": 4, "frequency_cm-1": 16, "speed_km_per_s": 1.9, "lifetime_ps": 76, "percent_of_heat": 2.6}, {"branch": 2, "at": "q = (1/11, 0, 0)", "equivalent_wavevectors": 2, "frequency_cm-1": 18, "speed_km_per_s": 2.9, "lifetime_ps": 51, "percent_of_heat": 2.4}, {"branch": 2, "at": "q = (1/11, 0, 1/5)", "equivalent_wavevectors": 4, "frequency_cm-1": 19, "speed_km_per_s": 2.7, "lifetime_ps": 34, "percent_of_heat": 2.3}, {"branch": 3, "at": "q = (1/11, 0, 1/5)", "equivalent_wavevectors": 4, "frequency_cm-1": 25, "speed_km_per_s": 3.1, "lifetime_ps": 25, "percent_of_heat": 2.3}, {"branch": 2, "at": "q = (0, 1/5, 0)", "equivalent_wavevectors": 2, "frequency_cm-1": 20, "speed_km_per_s": 2.9, "lifetime_ps": 37, "percent_of_heat": 2.0}], "heat_capacity_weighted_anharmonic_linewidth_percent_of_frequency": 2.0, "cubic_forces_at_classical_thermal_displacements_percent_of_harmonic": 22, "four_phonon_percent_of_heat_carrying_phonons_scattering": 18, "tunnelling_percent_of_conductivity": 8}, "structure": {"cell": {"a": 5.085, "b": 10.188, "c": 11.907}, "sites": [["Ge", "4c", 0.25, 0, 0.2343], ["Ge", "4d", 0.7052, 0.25, 0.25], ["As", "8e", 0.0785, 0.5855, 0.8688], ["Se", "8e", 0.0716, 0.6566, 0.39]], "relaxed_in": "r²SCAN+rVV10", "starting_structure": "a measured one from the Crystallography Open Database"}, "ground_state": {"method": "r²SCAN+rVV10", "program": "dft", "energy_above_hull_meV_per_atom": 0, "magnetic_order": "none"}, "notes_on_the_results": {"notes": ["The conductivity would be 24% higher without four-phonon scattering, and 1% lower in the relaxation-time approximation.", "Our own correction for the longest sound waves, which phono3py's mesh samples poorly, gives 12% of the conductivity.", "A separate calculation of its harmonic spectrum, by frozen waves, found no imaginary mode at its own wavevectors."]}, "run_times": {"this_property": ["Drawing of randomly displaced supercells: 2 s on 4 vCPUs (Intel Xeon).", "r²SCAN+rVV10 single point, 62 runs: from 18 s (72 atoms, 4 k-points) to 88 s (120 atoms, 12 k-points) on 16 vCPUs, summing to 38 min.", "r²SCAN DFPT permittivity and Born charges with their ground state (24 atoms, 36 k-points, further k-points of its own for the field's response): 82 s on 16 vCPUs (AMD EPYC).", "phono3py and FourPhonon, phonon Boltzmann transport with three-phonon scattering and randomly sampled four-phonon processes, after a fit of force constants to given forces (24 atoms, 275 three-phonon q-points): 3.7 min on 16 vCPUs (AMD EPYC).", "Together these used 12 vCPU-hours."]}}